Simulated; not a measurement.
{"step": "cyclo[CH(SiCl2)CHCHCHCH]* → cyclo[CH(SiCl)CHCHCHCH]* + Cl*", "face": "TaSi₂(10-12)", "about": "Part of a network of reactions for the thermal atomic layer deposition of TaSi2 on itself. The slab was cut from the crystal at rev-vdW-DF2's lattice (a = 4.800, c = 6.586 Å), and is 7.6 Å thick, with its lowest 52% of atoms held and Si outermost. In rev-vdW-DF2 it had the lowest surface energy of 24 endings of 6 low-index faces that aren't polar, each in its smallest cell, at chemical potentials midway between those of the film's equilibria with its two neighbouring solids. In rev-vdW-DF2's tests of this slab with Cl, CO and an adatom, a finer k-mesh than the energies' moved an energy of adsorption by up to 0.009 eV (0.6%), a wider cell (where the site was the same) by 0.01 eV (0.7%), and more held layers by 0.06 eV (3.8%), where the percentages are of those energies' mean size.", "method": "Plane-wave PAW DFT in our DFT code. rev-vdW-DF2 made the structures and vibrations, from starts that learned potentials proposed, and r²SCAN+rVV10, optB88-vdW and RPBE are single points on those structures. optB88-vdW is close kin to rev-vdW-DF2, so their agreement shows little, and RPBE has no dispersion, so it binds large fragments too weakly. A star marks what is adsorbed. Each fragment is alone in its cell on a clean face, where a film that grows is crowded and rough. Energies are electronic, with no zero-point energy unless they say so. The slab is Ta27Si60, with its lowest 45 atoms held, in a cell of 1.53 nm² by 25 Å, with a dipole correction. Its k-mesh is 2×2 shifted for structures and 3×3 shifted for energies, which are extrapolated from a Gaussian smearing of 0.2 eV. Each energy had a search for lower electronic states. rev-vdW-DF2's also tested for a magnet, and the other methods have spin only where it found one. Wavenumbers are with the slab held still, so by the reduced mass the stretch of a bond to one of its atoms is too low, by up to about half where that atom is much the lighter. Reactants and products are each at their lowest found, and apart, from runs that aren't among those timed here. Atoms count as bonded within 1.22 times the sum of their covalent radii plus 0.1 Å, and hollows of different stacking aren't told apart.", "search": "The learned potential PET-MAD began 18 scans and 40 guesses with the bonds half made, and refined the lowest, which it also tried at 24 other places. Another learned potential climbed from 32 copies of the lowest tops. DFT tried 3 of the lowest paths, and a lower one may exist. Moves between sites and conformers are taken to be faster than the step. One calculator jumped between all these structures, which is the likely cause of any warning on its trajectory's energy.", "known_errors": ["Against 15 barriers of small molecules on Ru, Rh, Ir and NiAl, derived from measurements (three are those of functionals that match molecular beams, one of them RPBE), the mean absolute error was 0.41 eV (46% of the mean size) in rev-vdW-DF2, 0.50 (55%) in r²SCAN+rVV10, 0.35 (39%) in optB88-vdW and 0.16 (18%) in RPBE. On average rev-vdW-DF2 put the 7 from the gas 0.56 eV (77%) too low, the 5 splittings on the surface 0.29 eV (31%) too low and the 3 recombinations 0.28 eV (22%) too high. In rev-vdW-DF2, 29 differences between them of over 0.2 eV (0.87 on average) were 58% off, and 86% had the right sign. So rev-vdW-DF2 missed our pass mark (0.2 eV and 25%, with differences under 50% off and 85% right in sign). RPBE met it. Trends between faces are barely tested. No measured case had a halogen, a precursor or a large ligand, or was on Mo or a silicide.", "A random 162 steps were searched again on PET-MAD alone, about three times as hard and from another seed. In rev-vdW-DF2 its top was over 0.1 eV lower (about 14% of a typical barrier) in 24, and that much higher in 11. Only 10 of the lower ones were converged saddles that lead to the products, and those were at most 0.5 eV lower.", "As a test of the program alone, VASP made r²SCAN+rVV10 single points on the same structures for 1099 steps of smaller fragments without spin. Its barriers differed from our DFT code's by a mean 0.004 eV (0.6% of their mean size), and by at most 0.03."], "outcome": "The top is a saddle that was converged on DFT's forces, with a negative curvature along its mode. DFT relaxations from its two sides gave the structures before and after it. Those could stop at 0.05 eV/Å, so either may be a shelf and no true minimum.", "top_above_the_reactants_eV": {"rev-vdW-DF2": 0.32, "r²SCAN+rVV10": 0.34, "optB88-vdW": 0.34, "RPBE": 0.41, "range": "0.09 eV, 26% of their mean size (0.02 eV without RPBE)"}, "reaction_energy_eV": {"rev-vdW-DF2": -0.17, "r²SCAN+rVV10": -0.22, "optB88-vdW": -0.11, "RPBE": -0.23, "range": "0.12 eV, 66% of their mean size (0.11 eV without RPBE)", "signs": "agree"}, "rates": {"about": "By transition-state theory, at kT/h over the highest in free energy of the top and the two sides, with no tunnelling, diffusion or count of equivalent paths. Where two fragments meet, a constant is per site, and is to be multiplied by both coverages. The adsorbate's atoms vibrate harmonically on a rigid slab, with imaginary modes and those under 50 cm⁻¹ raised to that, which understates the entropy of what is loosely bound.", "°C": [200, 300, 400], "forward": {"rev-vdW-DF2_zero_point_change_to_the_top_eV": -0.02, "rev-vdW-DF2_prefactor_over_the_top_at_300_°C_per_s": "8.7e+12", "log10_rate_constant_per_s": {"rev-vdW-DF2": [9.8, 10.4, 10.8], "r²SCAN+rVV10": [9.6, 10.2, 10.6], "optB88-vdW": [9.5, 10.2, 10.6], "RPBE": [8.8, 9.5, 10.1], "range": [1.0, 0.9, 0.7], "range_without_RPBE": [0.3, 0.2, 0.2]}}, "backward": {"rev-vdW-DF2_zero_point_change_to_the_top_eV": -0.01, "rev-vdW-DF2_prefactor_over_the_top_at_300_°C_per_s": "5.0e+12", "log10_rate_constant_per_s": {"rev-vdW-DF2": [7.6, 8.5, 9.2], "r²SCAN+rVV10": [6.9, 7.9, 8.6], "optB88-vdW": [8.0, 8.8, 9.4], "RPBE": [5.9, 7.1, 8.0], "range": [2.1, 1.7, 1.4], "range_without_RPBE": [1.1, 0.9, 0.8]}}}, "in_rev-vdW-DF2": {"apart": {"cyclo[CH(SiCl2)CHCHCHCH]*": "Si to 1 Si and 2 Ta; Cl to 1 Ta; C to 1 Si (×2); C to 1 Ta (×2)", "Cl*": "Cl to 1 Si and 1 Ta", "cyclo[CH(SiCl)CHCHCHCH]*": "Si to 1 Si and 2 Ta; C to 1 Si (×2); C to 1 Ta (×2)"}, "along_the_path": {"before": {"eV_against_the_top_on_the_structures_mesh": -0.16, "parting_Cl1–Si2_Å": 2.26, "bonded": "Cl to 1 Ta; Si to 1 Ta; C to 1 Si (×2); C to 1 Ta (×2)"}, "top": {"eV_against_the_top_on_the_structures_mesh": 0.0, "parting_Cl1–Si2_Å": 2.76, "bonded": "Cl to 1 Si and 1 Ta; Si to 1 Si and 2 Ta; C to 1 Si (×2); C to 1 Ta"}, "after": {"eV_against_the_top_on_the_structures_mesh": -0.21, "parting_Cl1–Si2_Å": 3.3, "bonded": "Cl to 1 Si and 1 Ta; Si to 1 Si and 2 Ta; C to 1 Si (×2); C to 1 Ta (×2)"}}, "at_the_top": {"bonds_to_the_slab_Å": {"Cl1–Ta(s)": [2.65], "Cl1–Si(s)": [2.69], "Si2–Ta(s)": [2.54, 3.27], "Si2–Si(s)": [2.86], "C6–Si(s)": [1.96], "C10–Ta(s)": [2.79], "C12–Si(s)": [1.93]}, "own_bonds_Å": {"Si2–Cl3": 2.1, "Si2–C4": 1.92, "C4–C6": 1.54, "C6–C8": 1.5, "C8–C10": 1.37, "C4–C12": 1.55, "C10–C12": 1.5}, "bader_charge_e": -1.84, "bader_charges_e": {"Cl1": -0.61, "Si2": 1.32, "Cl3": -0.74, "C4": -0.61, "C6": -0.57, "C8": -0.13, "C10": -0.14, "C12": -0.59}, "work_function_eV": {"clean": 4.94, "with_it": 4.64}, "d_band_centre_of_the_bonded_atoms_when_clean_eV": 0.61, "largest_move_of_a_slab_atom_Å": 0.23, "wavenumbers_cm-1": "128i 50 90 101 113 144 155 194 213 244 290 331 376 477 491 591 651 715 742 770 850 877 909 945 976 1006 1031 1065 1093 1148 1221 1225 1283 1488 2940 2979 2984 3102 3117", "structure_Å": "Cl1 0.00 0.00 1.28; Si2 0.47 -2.72 1.41; Cl3 1.62 -2.56 3.16; C4 -1.30 -2.97 2.10; H5 -1.29 -2.75 3.18; C6 -1.53 -4.48 1.84; H7 -1.13 -5.14 2.62; C8 -3.01 -4.60 1.59; H9 -3.56 -5.53 1.69; C10 -3.56 -3.37 1.36; H11 -4.62 -3.16 1.24; C12 -2.52 -2.28 1.44; H13 -2.85 -1.39 2.00; Ta(s) 0.07 -0.83 -1.23; Si(s) 0.95 1.72 -0.55; Ta(s) 1.41 -3.66 -0.75; Si(s) 2.53 -1.36 -0.04; Si(s) -0.87 -4.99 0.07; Ta(s) -3.22 -4.44 -1.19; Si(s) -2.29 -1.77 -0.40"}}, "run_times": ["a search for a fragment's poses with the learned potential PET-MAD (100 atoms): 816 s on 16 vCPUs (Intel Xeon).", "a search for a step's saddles with the learned potential PET-MAD (100 atoms): 1,222 s on 16 vCPUs (Intel Xeon).", "rev-vdW-DF2 search for a saddle and its ends in our DFT code, with the learned potential PET-MAD choosing the steps (100 atoms): 771 s on 16 vCPUs (AMD EPYC).", "rev-vdW-DF2 relaxation of a slab in our DFT code (87 atoms): 36 s on 16 vCPUs (AMD EPYC).", "rev-vdW-DF2 single point on a slab in our DFT code, with a search for lower electronic states, 3 runs (87 to 100 atoms): 24 to 328 s each on 16 vCPUs (AMD EPYC).", "r²SCAN+rVV10 single point on a slab in our DFT code, with a search for lower electronic states, 2 runs (87 to 100 atoms): 135 to 233 s each on 16 vCPUs (AMD EPYC).", "optB88-vdW single point on a slab in our DFT code, with a search for lower electronic states, 2 runs (87 to 100 atoms): 43 to 244 s each on 16 vCPUs (AMD EPYC, Intel Xeon).", "RPBE single point on a slab in our DFT code, with a search for lower electronic states, 2 runs (87 to 100 atoms): 48 to 109 s each on 16 vCPUs (AMD EPYC, Intel Xeon).", "searches for saddles and their ends with a learned potential, and not DFT (100 atoms): 28 s on one shared H100.", "rev-vdW-DF2 force constants of an adsorbate by finite differences in our DFT code, 3 runs (100 atoms): 542 to 1,218 s each on 16 vCPUs (AMD EPYC, Intel Xeon)."]}